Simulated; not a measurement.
{"fragment": "SiH3", "formula": "SiH3", "face": "NiSi(111)", "about": "Part of a network of reactions for the thermal atomic layer deposition of NiSi on itself. The slab was cut from the crystal at rev-vdW-DF2's lattice (a = 5.156, b = 3.364, c = 5.600 Å), and is 8.2 Å thick, with its lowest 57% of atoms held and Ni and Si outermost. In rev-vdW-DF2 it had the lowest surface energy, by only 1 to 3%, of 39 endings of 9 low-index faces that aren't polar, each in its smallest cell, at chemical potentials midway between those of the film's equilibria with its two neighbouring solids. In rev-vdW-DF2's tests of this slab with Cl, CO and an adatom, a finer k-mesh than the energies' moved an energy of adsorption by up to 0.01 eV (0.8%), a wider cell (where the site was the same) by 0.009 eV (0.7%), and more held layers by 0.03 eV (2.3%), where the percentages are of those energies' mean size.", "method": "Plane-wave PAW DFT. rev-vdW-DF2 made the structures and vibrations, from starts that learned potentials proposed, and r²SCAN+rVV10, optB88-vdW and RPBE are single points on those structures. optB88-vdW is close kin to rev-vdW-DF2, so their agreement shows little, and RPBE has no dispersion, so it binds large fragments too weakly. A star marks what is adsorbed. Each fragment is alone in its cell on a clean face, where a film that grows is crowded and rough. Energies are electronic, with no zero-point energy unless they say so. The slab is Ni42Si48, with its lowest 51 atoms held, in a cell of 1.16 nm² by 25 Å, with a dipole correction. Its k-mesh is 2×2 shifted for structures and 3×3 shifted for energies, which are extrapolated from a Gaussian smearing of 0.2 eV. Each energy had a search for lower electronic states. rev-vdW-DF2's also tested for a magnet, and the other methods have spin only where it found one. Free molecules and solids were relaxed in rev-vdW-DF2 too, in cells and meshes of their own, and each method has one cutoff for them and the slab. Atoms count as bonded within 1.22 times the sum of their covalent radii plus 0.1 Å, and hollows of different stacking aren't told apart. Wavenumbers are with the slab held still, so by the reduced mass the stretch of a bond to one of its atoms is too low, by up to about half where that atom is much the lighter.", "search": "The learned potential PET-MAD relaxed 32 starts, which were made by docking it at random sites. It then tried 16 changes to the lowest. Another learned potential relaxed 96 more starts. DFT relaxed 4 of the proposed structures.", "known_errors": ["Against 9 binding energies of H, O and small molecules on Ru, Rh and Ir, derived from measurements, the mean absolute error was 0.33 eV (29% of the mean size) in rev-vdW-DF2, 0.49 (43%) in r²SCAN+rVV10, 0.33 (29%) in optB88-vdW and 0.29 (25%) in RPBE. In rev-vdW-DF2, all of them were too strong. RPBE's error is mostly that of NH₃ and two alkanes, which it binds too weakly or not at all. In rev-vdW-DF2, 7 differences between them of over 0.2 eV (0.61 on average) were 25% off, and 100% had the right sign. So rev-vdW-DF2 missed our pass mark (0.2 eV and 25%, with differences under 50% off and 85% right in sign). Trends between faces are barely tested. No measured case had a halogen, a precursor or a large ligand, or was on Mo or a compound.", "A random 75 early fragments were searched again, about three times as hard and from another seed. In rev-vdW-DF2 that found a state over 0.1 eV lower (3% of a mean formation energy) in 6 of them, by at most 0.8 eV. The larger ones among them had had about 50 to 65 starts on PET-MAD, where later ones have 112."], "formation_energy_eV": {"reaction": "SiH4(g) → SiH3* + 0.5 H2(g)", "rev-vdW-DF2": -0.88, "r²SCAN+rVV10": -0.97, "optB88-vdW": -0.89, "RPBE": -0.53, "range": "0.44 eV, 54% of their mean size (0.09 eV without RPBE)", "signs": "agree"}, "in_rev-vdW-DF2": {"bonded": "Si to 1 Si", "bonds_to_the_slab_Å": {"Si1–Si(s)": [2.36]}, "own_bonds_Å": {"Si1–H2": 1.49, "Si1–H3": 1.5, "Si1–H4": 1.5}, "bader_charge_e": 0.07, "bader_charges_e": {"Si1": 2.0, "H2": -0.64, "H3": -0.64, "H4": -0.65}, "work_function_eV": {"clean": 4.92, "with_it": 4.89}, "largest_move_of_a_slab_atom_Å": 0.09, "wavenumbers_cm-1": "61 73 113 283 471 476 827 897 904 2123 2139 2150", "poses_and_their_eV_above_it_on_the_structures_mesh": [["Si to 1 Si", 0.0], ["Si to 1 Ni and 1 Si; H to 1 Ni", 0.05], ["Si to 1 Ni and 1 Si; H to 1 Ni", 0.26]], "structure_Å": "Si1 0.00 0.00 2.35; H2 1.25 -0.25 3.13; H3 -0.52 1.37 2.67; H4 -1.02 -1.02 2.73; Si(s) 0.50 -0.10 0.05"}, "run_times": ["a search for a fragment's poses with the learned potential PET-MAD (94 atoms): 210 s on 16 vCPUs (AMD EPYC).", "relaxations with a learned potential, and not DFT (94 atoms): 12 s on one shared H100.", "rev-vdW-DF2 relaxation of a slab, 5 runs (90 to 94 atoms): 40 to 99 s each on 16 vCPUs (AMD EPYC).", "rev-vdW-DF2 single point on a slab, with a search for lower electronic states, 4 runs (90 to 94 atoms): 27 to 384 s each on 16 vCPUs (AMD EPYC).", "r²SCAN+rVV10 single point on a slab, with a search for lower electronic states, 2 runs (90 to 94 atoms): 126 to 194 s each on 16 vCPUs (AMD EPYC).", "optB88-vdW single point on a slab, with a search for lower electronic states, 2 runs (90 to 94 atoms): 44 to 57 s each on 16 vCPUs (AMD EPYC).", "RPBE single point on a slab, with a search for lower electronic states, 2 runs (90 to 94 atoms): 29 to 62 s each on 16 vCPUs (AMD EPYC).", "rev-vdW-DF2 force constants of an adsorbate by finite differences in the DFT code (94 atoms): 455 s on 16 vCPUs (AMD EPYC)."]}